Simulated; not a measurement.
{"step": "Ge• + H₂ → Ge–H + H", "site": "a dangling bond on Ge, backed by three Si", "place": "0.5 Å into the Si₀.₇₅Ge₀.₂₅ from interface 2, relaxed Si₀.₇₅Ge₀.₂₅(001) under SiO₂", "stack": "SiO₂ on relaxed Si₀.₇₅Ge₀.₂₅(001)", "series": ["a molecule that passivates one dangling bond and frees an H atom (at H112, a dangling bond on Ge, backed by three Si) in a stack of SiO₂ on relaxed Si₀.₇₅Ge₀.₂₅(001), by the molecule", "the step X• + H₂ → X–H + H (X is the site's own atom), at the dangling bonds in a stack of SiO₂ on relaxed Si₀.₇₅Ge₀.₂₅(001)", "X• + H₂ → X–H + H (X is the site's own atom), at the dangling bond that H112 leaves in a stack of SiO₂ on relaxed Si₀.₇₅Ge₀.₂₅(001), and in stacks of the same bonding, by the channel's share of Ge"], "model": "The clean cell has 212 atoms and is 11.0 × 11.0 Å in the plane. It repeats 18 Å of Si₀.₇₅Ge₀.₂₅ and 12 Å of amorphous SiO₂, with no vacuum. In the plane the Si₀.₇₅Ge₀.₂₅ has r²SCAN's lattice constant (a = 5.495 Å). The alloy is ordered, but its atoms that bond to the film's anions are all Si, and those that bear H are Ge. Its band edges are those of a 16-atom cell of another order, which in r²SCAN lay within 0.06 eV (about 10% of the gap) of the mean of six random 64-atom ones. The film is one small, fully bonded network of about 2.3 g/cm³, which stands in for the glass. The channel's atoms with one, two and three bonds to O number 5, 2 and 1 at interface 1, and 4, 3 and 2 at interface 2. The cell has the bonds of a model of SiO₂ on relaxed Si₀.₅Ge₀.₅(001). That is one of 48 networks that were annealed by switching bonds under a model of springs, with four H atoms on chosen sorts of site. The learned potential PET-MAD relaxed the lowest, and r²SCAN chose among eight for a low energy, a clean gap, a small field in the channel and a usual density. The cell was aged until 47 anneals and pushes with PET-MAD proposed nothing that r²SCAN put 0.01 eV lower. r²SCAN then relaxed its atoms and its period. A real interface has many local structures, and this is only one. The alloy's order has two planes of pure Si and two of half Ge in turn, which a trend with depth will follow.", "method": "Plane-wave PAW DFT in our DFT code, with waves that fade out about a cutoff of 510 eV and end at 561, the one k-point (¼, ¼, ¼) and 0.01 eV of Gaussian smearing. A model of springs sketched routes for this step, with its possible partners and the sides from which they meet. PET-MAD and another learned potential followed those, and proposed 3 routes. The meta-GGA r²SCAN took a single point at each one's top, and relaxed the ends of each, with all atoms free in a fixed lattice. It ran a climbing-image nudged elastic band of five inner images on 3 of them, and the one with about the lowest top is given, with a preference for the named bonds and for low ends. The screened hybrid HSE06 then relaxed that route's ends and band again. The values in the double range-separated hybrid HISS and the long-range corrected hybrid LC-ωPBE are single points on HSE06's structures. The values in r²SCAN+rVV10 and the GGA RPBE are single points on r²SCAN's structures. The periodic images of each stage's fitted dipole are removed by this study's own model of layered dielectrics. Every functional's start, top and end were solved with a search for lower electronic states. This is one step at one site of one model, and another mechanism can be lower. The energies have no vibrations, tunnelling or temperature.", "known_errors": "Against 10 measured activation energies of H₂'s reaction with dangling bonds and of the H's loss, with zero-point terms, HSE06 was 0.35 eV off on average (16% of their size). That missed our marks, but beat predicting no change between like cases. The others' mean misses were: HISS 0.36 eV (17%), r²SCAN 0.39 eV (18%). At the Si and Ge of a channel, its barriers counted from H₂ in the gas were on average 0.33 eV too low (21%), and its energies to free an H atom 0.48 eV too high (18%). Some of the measured barriers count from H₂ dissolved in the oxide, which could move that first error by 0.1 eV (6%) either way. Those are all in Si, SiGe, SiC or SiO₂, and no other material's, passivant's or step's energy was checked. In 162 cases drawn at random, a wider search from another seed found a top over 0.1 eV lower in r²SCAN for 11, by up to 1.05 eV (65% of its barrier). In 124 cases, VASP's r²SCAN barrier on the same structures differed by 0.01 eV on average (0.9%). A site alone was relaxed once from the clean stack's structure, with no search for lower forms. ", "notes": ["In HSE06 the end lies under 0.03 eV below the top, and so is hardly a minimum.", "In r²SCAN the end reacted as it relaxed, so it was relaxed again with H213–H214 held apart, at about a learned potential's distance. It is no minimum, and energies that count from it depend on that distance.", "In r²SCAN the program warned that the band's barrier is doubtful.", "In r²SCAN no point of the path is higher than its end, which stands for the top."], "conventions": "The reaction energy is the end's less the start's. Each is this route's own local minimum, with the reactants or the products side by side, and their lowest form can lie well under it. Atoms keep their numbers in the clean stack, but for added ones and the site's own H, which follow those, and z runs across the layers. Each near atom is given in one periodic image, so a bond may cross the cell's edge. An IAO charge is an atom's charge in our DFT code's intrinsic atomic orbitals.", "bonds_in_HSE06": {"broken": ["H213–H214"], "formed": ["Ge5–H213"]}, "barrier_eV": {"HSE06": 1.41, "HISS": 1.34, "LC-ωPBE": 1.29, "r²SCAN": 1.43, "r²SCAN+rVV10": 1.41, "RPBE": 1.62}, "reverse_barrier_eV": {"HSE06": 0.01, "HISS": 0.02, "LC-ωPBE": 0.04, "r²SCAN": 0.0, "r²SCAN+rVV10": 0.0, "RPBE": 0.0}, "reaction_energy_eV": {"HSE06": 1.4, "HISS": 1.32, "LC-ωPBE": 1.25, "r²SCAN": 1.43, "r²SCAN+rVV10": 1.41, "RPBE": 1.62}, "eV over the neutral dangling bond alone and H₂ in the gas": {"start": {"HSE06": 0.02, "HISS": 0.01, "LC-ωPBE": 0.03, "r²SCAN": -0.01, "r²SCAN+rVV10": -0.1, "RPBE": 0.11}, "top": {"HSE06": 1.42, "HISS": 1.35, "LC-ωPBE": 1.32, "r²SCAN": 1.42, "r²SCAN+rVV10": 1.31, "RPBE": 1.74}, "end": {"HSE06": 1.42, "HISS": 1.33, "LC-ωPBE": 1.28, "r²SCAN": 1.42, "r²SCAN+rVV10": 1.31, "RPBE": 1.74}}, "eV over the neutral passivated site alone and a free H atom": {"start": {"HSE06": -1.37, "HISS": -1.3, "LC-ωPBE": -1.22, "r²SCAN": -1.51, "r²SCAN+rVV10": -1.57, "RPBE": -1.52}, "top": {"HSE06": 0.04, "HISS": 0.04, "LC-ωPBE": 0.08, "r²SCAN": -0.08, "r²SCAN+rVV10": -0.15, "RPBE": 0.1}, "end": {"HSE06": 0.03, "HISS": 0.02, "LC-ωPBE": 0.04, "r²SCAN": -0.08, "r²SCAN+rVV10": -0.15, "RPBE": 0.1}}, "reaction_energy_between_the_separated_parts_eV": {"HSE06": 1.39, "HISS": 1.31, "LC-ωPBE": 1.24, "r²SCAN": 1.5, "r²SCAN+rVV10": 1.47, "RPBE": 1.63}, "agreement_of_the_functionals": {"spread_of_the_barrier": "0.33 eV, or 23% of HSE06's barrier", "all_give_the_reaction_energy_one_sign": true}, "paths": {"HSE06": {"distance_along_it_angstrom": [0.0, 0.81, 1.66, 2.08, 3.3, 4.07, 4.93], "uncorrected_energy_eV": [0.0, 0.01, 0.0, 0.01, 0.18, 1.41, 1.4], "lengths_angstrom": {"Ge5–H213": [3.71, 3.64, 3.1, 2.99, 2.26, 1.54, 1.52], "H213–H214": [0.74, 0.74, 0.75, 0.74, 0.75, 1.77, 2.33]}}, "r²SCAN": {"distance_along_it_angstrom": [0.0, 0.64, 1.33, 2.06, 2.79, 3.6, 4.41], "uncorrected_energy_eV": [0.0, 0.01, 0.01, 0.01, 0.06, 0.7, 1.43], "lengths_angstrom": {"Ge5–H213": [3.72, 3.63, 3.35, 2.99, 2.57, 1.83, 1.53], "H213–H214": [0.74, 0.74, 0.74, 0.74, 0.75, 0.97, 2.07]}}}, "hydrogen's_vibrations_in_r²SCAN": {"moving_atoms_with_all_others_held": ["H213", "H214"], "harmonic_modes_per_cm": {"start": [70, 122, 158, 166, 270, 4400], "top": ["140i", 128, 192, 556, 621, 2068], "end": ["140i", 128, 192, 556, 621, 2068], "H₂ in the gas": [4437]}, "zero_point_energy_to_add_eV": {"barrier": {"H": -0.1, "D": -0.071}, "top_over_H₂_in_the_gas": {"H": -0.05, "D": -0.04}, "reverse_barrier": {"H": 0.0, "D": 0.0}, "reaction_energy": {"H": -0.1, "D": -0.071}}}, "rates": {"about": "Estimates as (kT/h) exp(−barrier/kT), with any zero-point term above, and with no entropy or tunnelling. They are for atoms that already lie as at that end, so the supply of a reactant isn't in them. A barrier under 0.15 eV has none, nor has a path with no top between its ends, or an end that is held or that lies over a dip. The isotope ratio is from the harmonic partition functions of the modes above. An error of 0.1 eV is a factor of 18 at 125 °C, and of 6 at 400 °C.", "forward at 125 °C": {"log10_per_second": {"HSE06": -3.7, "HISS": -2.8, "LC-ωPBE": -2.1}, "spread_in_decades": 1.6}, "forward at 400 °C": {"log10_per_second": {"HSE06": 3.3, "HISS": 3.9, "LC-ωPBE": 4.2}, "spread_in_decades": 0.9}}, "electrons_in_HSE06": {"gap of Si₀.₇₅Ge₀.₂₅, eV": 1.01, "start": {"iao_charges": {"H213": 0.0, "H214": -0.01, "Ge5": -0.12}, "hirshfeld_spins": {"Ge5": 0.58}, "localised orbitals over the valence edge of Si₀.₇₅Ge₀.₂₅": [{"eV": -0.46, "spin": "up", "filling": 1.0, "largest_shares": {"Ge5": 0.21, "Si23": 0.03, "Si14": 0.03}}, {"eV": 1.11, "spin": "down", "filling": 0.0, "largest_shares": {"Ge5": 0.37}}]}, "top": {"iao_charges": {"H213": -0.03, "H214": 0.0, "Ge5": -0.06}, "hirshfeld_spins": {"H214": 0.79}}, "end": {"iao_charges": {"H213": -0.02, "H214": 0.01, "Ge5": -0.07}, "hirshfeld_spins": {"H214": 0.86}}}, "ends_in_HSE06": {"start": [{"atom": "H213", "bonds_angstrom": {"H214": 0.745}}, {"atom": "H214", "bonds_angstrom": {"H213": 0.745}}, {"atom": "Ge5", "bonds_angstrom": {"Si14": 2.401, "Si13": 2.404, "Si4": 2.441}, "bond_angles_degrees": [103.7, 111.1, 112.7]}], "end": [{"atom": "H213", "bonds_angstrom": {"Ge5": 1.522}}, {"atom": "H214", "bonds_angstrom": {}}, {"atom": "Ge5", "bonds_angstrom": {"H213": 1.522, "Si14": 2.412, "Si4": 2.421, "Si13": 2.421}, "bond_angles_degrees": [102.1, 107.2, 109.8, 111.4, 111.9, 114.4]}]}, "near_atoms_in_HSE06_angstrom": {"start": {"H214": [-0.68, 0.13, -0.3], "H213": [-0.27, -0.41, -0.59], "O161": [-1.32, 2.66, 0.21], "O147": [1.43, -1.09, -2.49], "O175": [2.71, 1.54, 0.0], "Ge5": [-1.31, -0.13, 2.95], "O157": [0.53, 2.4, 2.11], "O207": [1.25, -2.69, 1.76], "Si126": [-0.07, 3.36, 0.93], "O191": [-2.93, -1.91, 0.49], "O170": [1.41, -3.15, -0.84], "O192": [-0.47, 0.12, -3.7], "Si116": [2.09, -2.51, -2.16], "Si142": [1.1, -0.17, -3.76], "Si4": [-2.91, -1.78, 2.13], "O202": [-3.41, 2.07, -1.08], "O187": [-3.36, -1.59, -2.22], "Si14": [0.3, -1.15, 4.41], "O111": [-2.59, -3.23, 2.77], "Si13": [-2.34, 1.56, 4.32], "O110": [-4.38, -1.42, 2.75], "Si23": [-0.97, -2.68, 5.62], "Si18": [-3.77, 0.24, 5.63]}, "top, those over 0.1 Å from the start": {"H214": [0.0, 0.0, 0.0], "H213": [-0.59, 0.33, 1.63]}, "end, those over 0.1 Å from the start": {"H214": [-0.6, -0.16, -0.59], "H213": [-0.59, 0.37, 1.68]}}, "other_routes_in_r²SCAN": ["Its top lies 0.01 eV over the given one's.", "It came to the given one's energies again."], "run_times": ["r²SCAN relaxation in our DFT code (212 atoms): 55 s on 16 vCPUs (AMD EPYC).", "r²SCAN single point with a search for lower states in our DFT code, 4 runs (211 to 213 atoms): 92 to 144 s each on 16 vCPUs (AMD EPYC).", "sketches of the reaction's routes from a model of springs: 3 s on 2 vCPUs (AMD EPYC).", "searches for saddles and their ends with a learned potential, and not DFT (213 atoms): 39 s on one shared H100.", "r²SCAN single point in our DFT code, 3 runs (213 atoms): 54 to 85 s each on 16 vCPUs (AMD EPYC, Intel Xeon).", "r²SCAN relaxation of a reaction's end in our DFT code, 10 runs (211 to 213 atoms): 88 to 868 s each on 16 vCPUs (AMD EPYC, Intel Xeon).", "search of the reaction's routes with the learned potential PET-MAD (213 atoms): 465 s on 16 vCPUs (AMD EPYC).", "r²SCAN elastic band in our DFT code, 3 runs (213 atoms): 921 to 1,547 s each on 16 vCPUs (AMD EPYC, Intel Xeon).", "HSE06 relaxation in our DFT code (212 atoms): 258 s on 16 vCPUs (AMD EPYC).", "HSE06 single point with a search for lower states in our DFT code (212 atoms): 30 s on one H200.", "HSE06 relaxation of a reaction's end in our DFT code, 2 runs (213 atoms): 20 to 24 s each on one H200.", "HSE06 elastic band in our DFT code (213 atoms): 3,384 s on 32 vCPUs (AMD EPYC).", "HSE06 single point with a search for lower states in our DFT code, 4 runs (211 to 213 atoms): 30 to 34 s each on one H100.", "HSE06 relaxation of a reaction's end in our DFT code (211 atoms): 21 s on one H100.", "HISS single point with a search for lower states in our DFT code, 4 runs (211 to 213 atoms): 45 s each on one H100.", "HISS single point with a search for lower states in our DFT code (212 atoms): 56 s on one H200.", "RPBE single point with a search for lower states in our DFT code, 4 runs (211 to 213 atoms): 79 to 306 s each on 16 vCPUs (AMD EPYC, Intel Xeon).", "r²SCAN+rVV10 single point with a search for lower states in our DFT code, 4 runs (211 to 213 atoms): 139 to 205 s each on 16 vCPUs (AMD EPYC, Intel Xeon).", "LC-ωPBE single point with a search for lower states in our DFT code, 5 runs (211 to 213 atoms): 63 to 69 s each on one H100.", "r²SCAN displacements of hydrogen in our DFT code, 2 runs (213 atoms): 338 to 450 s each on 16 vCPUs (AMD EPYC)."]}